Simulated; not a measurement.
{"material": "amorphous Si₅₈N₄₂ at 2.911 g/cm³", "family": "covalent amorphous films", "design": {"base": "Si", "second": "N", "second_percent": 42, "third": null, "third_percent": 0, "fourth": null, "fourth_percent": 0, "packing": 105}, "nominal_atomic_percent": {"N": 42.0, "Si": 58.0}, "method": "One cell of this glass, which learned potentials quenched from the melt and DFT then relaxed. One cell's values scatter about the glass's. Springs hindered gas molecules from forming while it was hot, and where there is Si they also hinder any O from bonding to C or H. The density is an input. So fast a quench leaves far more dangling bonds than a real film has, and the composition may really crystallise or unmix. VASP then calculated the cells in r²SCAN+rVV10 at one k-point, without spin. A cell counts as relaxed if no force is over 0.15 eV/Å. A learned potential proposes how the ions follow a strain or a field, and directions in which it slides are pinned. That can leave one cell's modulus a fifth too high. The moduli are Voigt's averages, an upper bound. Neighbours are counted within 0.4 Å of the sum of their covalent radii but not across four-membered rings, and their means are over the atoms other than hydrogen. The mean bond length averages each kind of bond's median, and leaves out bonds to hydrogen. The formation energy is from the elements' crystals and molecules, whose runs had their own cutoff and k-meshes, with no correction. The electrons' responses are plain r²SCAN's. The spectrum is of independent electrons on a finer mesh, with the empty bands raised by HSE06's shift. The index is at 633 nm, from ε∞ in a finite field, with that spectrum's dispersion. A defect's absorption can pull a cell's index below √ε∞.", "check_against_measurements": {"summary": "Against measurements on deposited films, at their measured densities, this method's mean error, and its root-mean-square error in a change, were: Young's modulus 15% high and 31% (9 cases, and 4 with no value); index 31% high and 76% (10 cases, and 7 with no value); dielectric constant κ 4% low and 23% (13 cases, and 1 with no value). Over amorphous materials of all sorts, they were 1% high and 2% for 50 bond lengths, and 1% high and 13% for 53 coordination numbers. The index did no better than predicting no change. No formation energy or thermal conductivity was compared.", "properties": {"Young's modulus": {"bar": "missed, with an error in a change of 31%, against a bar of 22% and 143% for predicting no change", "least_change_taken_as_resolved": "37%"}, "dielectric constant κ": {"bar": "missed, with an error in a change of 23%, against a bar of 15% and 40% for predicting no change", "least_change_taken_as_resolved": "27%"}, "mean bond length": {"bar": "missed, with an error in a change of 2.7% among films, against a bar of 2% and 22% for predicting no change", "least_change_taken_as_resolved": "4%"}, "mean coordination number": {"bar": "missed, with an error in a change of 13% (15% among films), against a bar of 10% and 69% for predicting no change", "least_change_taken_as_resolved": "17%"}}, "failed": {"refractive index": "an error in a change of 76%, against a bar of 3.5% and 18% for predicting no change"}}, "atoms_in_the_cell": {"N": 42, "Si": 58}, "density_g_per_cm3": 2.911, "youngs_modulus_gpa": 213.299, "mean_coordination": 3.58, "mean_bond_length_angstrom": 1.917, "formation_energy_ev_per_atom": -0.636, "pressure_gpa": 1.954, "bulk_modulus_gpa": 141.935, "shear_modulus_gpa": 85.351, "failures": [], "structure_from_the_learned_potential": {"cubic_cell_side_angstrom": 10.814, "positions_angstrom": {"N": [[6.285, 4.571, 4.545], [6.892, 3.209, 9.725], [10.164, 8.161, 5.778], [3.911, 5.724, 2.367], [7.702, 8.938, 1.472], [8.519, 3.205, 1.378], [5.143, 6.625, 10.813], [8.082, 6.093, 0.439], [8.496, 5.436, 3.121], [10.166, 5.62, 7.072], [6.208, 4.512, 1.851], [0.639, 1.614, 4.426], [7.683, 4.092, 7.035], [1.415, 10.229, 5.84], [6.25, 7.182, 3.267], [7.81, 6.598, 5.628], [4.247, 9.329, 10.264], [7.235, 6.8, 8.732], [4.001, 3.223, 3.512], [8.768, 0.559, 2.643], [10.67, 9.659, 3.498], [7.984, 0.749, 10.764], [5.364, 1.081, 10.117], [9.241, 2.73, 9.277], [8.03, 9.071, 4.264], [6.641, 9.593, 9.229], [1.543, 7.972, 2.132], [9.874, 10.79, 8.375], [8.047, 9.09, 7.101], [6.55, 2.058, 3.105], [0.986, 1.81, 9.051], [0.126, 10.15, 0.445], [9.154, 0.413, 5.546], [2.669, 0.594, 10.439], [9.03, 8.465, 9.869], [9.189, 2.868, 4.127], [10.119, 7.618, 1.426], [4.399, 0.385, 1.856], [10.294, 2.587, 6.874], [1.678, 0.851, 2.119], [4.288, 3.97, 0.016], [7.491, 1.136, 7.946]], "Si": [[8.192, 2.453, 10.703], [7.777, 2.866, 8.223], [5.144, 0.086, 5.061], [4.513, 7.018, 3.445], [2.417, 0.907, 8.748], [7.783, 8.451, 8.684], [0.305, 4.151, 7.418], [4.922, 5.247, 1.009], [7.169, 6.002, 4.118], [5.494, 6.703, 9.083], [5.181, 2.82, 9.886], [6.84, 0.426, 9.466], [2.056, 6.599, 10.1], [5.082, 8.974, 8.802], [1.16, 4.918, 4.453], [10.034, 1.904, 5.319], [2.29, 9.849, 7.318], [5.887, 0.379, 2.735], [8.597, 10.731, 7.146], [0.658, 2.052, 2.781], [0.917, 4.284, 1.862], [8.649, 7.753, 0.631], [1.202, 0.746, 0.502], [6.828, 8.795, 3.024], [0.189, 9.026, 1.903], [5.705, 3.545, 3.253], [4.209, 0.109, 0.149], [8.223, 5.642, 9.592], [4.065, 7.141, 5.71], [10.376, 9.558, 9.653], [7.717, 10.663, 1.404], [0.251, 7.083, 6.819], [2.823, 4.292, 9.872], [3.859, 7.852, 0.239], [5.318, 1.924, 6.384], [3.51, 2.599, 5.124], [7.882, 4.858, 1.633], [10.254, 4.312, 9.561], [2.999, 0.009, 2.873], [8.458, 8.192, 5.675], [1.842, 7.01, 5.144], [8.748, 5.235, 6.216], [2.595, 4.164, 6.753], [9.156, 10.354, 3.998], [3.796, 2.582, 8.056], [0.627, 8.955, 4.905], [10.323, 1.635, 8.363], [2.084, 0.747, 4.917], [8.264, 2.198, 2.854], [2.909, 4.446, 2.963], [1.036, 2.958, 10.554], [9.57, 4.565, 4.189], [4.421, 9.304, 6.582], [3.156, 8.536, 2.36], [6.103, 4.068, 6.198], [4.515, 5.476, 7.264], [1.161, 8.204, 8.607], [0.76, 6.647, 1.283]]}}, "structure_relaxed_by_dft": {"cubic_cell_side_angstrom": 10.814, "positions_angstrom": {"N": [[6.206, 4.571, 4.493], [6.85, 3.218, 9.656], [10.154, 8.104, 5.713], [3.855, 5.704, 2.378], [7.635, 8.968, 1.412], [8.489, 3.215, 1.351], [5.172, 6.609, 0.007], [8.192, 6.116, 0.46], [8.414, 5.393, 3.086], [10.158, 5.594, 7.044], [6.167, 4.487, 1.785], [0.609, 1.526, 4.389], [7.74, 4.053, 6.915], [1.511, 10.064, 5.695], [6.209, 7.163, 3.215], [7.804, 6.552, 5.564], [4.391, 9.312, 10.294], [7.344, 6.749, 8.718], [3.978, 3.155, 3.399], [8.745, 0.539, 2.615], [10.641, 9.683, 3.496], [8.002, 0.787, 10.731], [5.383, 1.072, 10.052], [9.22, 2.774, 9.234], [7.993, 9.039, 4.204], [6.766, 9.594, 9.236], [1.572, 8.209, 2.177], [9.742, 10.714, 8.374], [8.018, 9.037, 7.033], [6.554, 2.053, 3.095], [0.884, 1.477, 9.248], [0.064, 10.235, 0.332], [9.113, 0.384, 5.522], [2.718, 0.52, 10.384], [9.106, 8.19, 9.81], [9.138, 2.851, 4.169], [10.135, 7.779, 1.482], [4.379, 0.504, 1.791], [10.383, 2.461, 6.888], [1.562, 0.867, 1.921], [4.207, 3.989, 10.75], [7.463, 1.146, 7.885]], "Si": [[8.149, 2.492, 10.666], [7.745, 2.88, 8.168], [5.053, 0.145, 5.022], [4.483, 7.015, 3.453], [2.389, 0.817, 8.705], [7.809, 8.415, 8.619], [0.341, 4.086, 7.206], [4.864, 5.216, 0.986], [7.12, 5.981, 4.063], [5.614, 6.666, 9.107], [5.122, 2.817, 9.802], [6.872, 0.448, 9.439], [2.025, 6.742, 10.308], [5.195, 8.958, 8.814], [1.677, 4.506, 5.176], [10.027, 1.851, 5.304], [2.321, 9.764, 7.241], [5.843, 0.381, 2.728], [8.533, 10.701, 7.093], [0.455, 1.926, 2.713], [0.656, 4.568, 2.375], [8.653, 7.789, 0.743], [1.153, 0.904, 0.197], [6.736, 8.808, 2.977], [0.204, 9.237, 1.849], [5.681, 3.514, 3.189], [4.252, 0.117, 0.109], [8.682, 6.107, 9.629], [4.118, 7.146, 5.762], [10.402, 9.506, 9.595], [7.652, 10.707, 1.372], [0.224, 7.072, 6.818], [2.605, 4.455, 10.067], [3.939, 7.881, 0.306], [5.341, 1.954, 6.31], [3.481, 2.559, 5.041], [7.842, 4.848, 1.583], [10.324, 4.272, 9.43], [2.929, 0.108, 2.699], [8.441, 8.153, 5.597], [1.909, 6.859, 5.275], [8.797, 5.209, 6.098], [2.677, 4.369, 7.738], [9.112, 10.332, 3.974], [3.82, 2.421, 7.94], [0.632, 8.817, 4.784], [10.292, 1.553, 8.404], [2.073, 0.667, 4.796], [8.266, 2.186, 2.844], [2.879, 4.473, 3.126], [0.818, 3.43, 0.347], [9.634, 4.534, 4.01], [4.484, 9.318, 6.601], [3.219, 8.638, 2.41], [6.121, 4.079, 6.149], [4.657, 5.498, 7.317], [1.194, 8.159, 8.602], [0.773, 6.811, 1.485]]}}, "run_times": ["melt and quenches on learned NEPs in LAMMPS, and an anneal on PET-MAD-S 1.6, 6 runs (100 atoms): 4,656 to 5,202 s each on 4 vCPUs (AMD EPYC).", "r²SCAN+rVV10 relaxation in VASP, 6 runs (100 atoms): 288 to 793 s each on 16 vCPUs (AMD EPYC, Intel Xeon).", "r²SCAN response to a field in VASP, with no result, 2 runs: 4,531 to 4,797 s each on 16 vCPUs (AMD EPYC).", "r²SCAN+rVV10 elastic constants in VASP, 6 runs (100 atoms): 464 to 819 s each on 16 vCPUs (AMD EPYC, Intel Xeon).", "HSE06 levels in VASP, 4 runs (100 atoms): 90 to 127 s each on 16 vCPUs (AMD EPYC).", "r²SCAN optical spectrum in VASP, 4 runs (100 atoms): 359 to 526 s each on 16 vCPUs (AMD EPYC).", "r²SCAN response to a field in VASP, 2 runs (100 atoms): 1,517 to 1,971 s each on 16 vCPUs (AMD EPYC).", "r²SCAN+rVV10 force constants in VASP, 2 runs (100 atoms): 489 to 763 s each on 16 vCPUs (AMD EPYC)."]}